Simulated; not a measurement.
{"formula": "Mg2Ag3Ga8", "space_group": "C2/m", "property": "orbital make-up of the electronic states", "method": {"name": "r²SCAN, with Löwdin's projections of the states", "program": "our DFT code", "known_error": "In our tests on 61 crystals, our DFT code and VASP agreed within 0.05 eV on a centre and 1 point on a share nine times in ten, but another choice of orbitals often changes a share by 10 to 60% of itself, and typically moves a centre by 0.1 eV, or by 0.3 for an early metal's d and 0.7 for a metal's p."}, "notes": ["Our DFT code projects the states on free atoms' orbitals, made orthogonal by Löwdin's method, and our own script averages over energy, so counts and shares are approximate.", "A shell's centre is the mean energy of the middle 80% of its filled states, over all its element's atoms, and its marks are the means around their 10% and 90% points. Its count includes its share of the bonds, so a formally empty shell has one too.", "Energies are from the Fermi level, and states are counted down to −12 eV, or −17 for Ga 4s and Ga 4p. A shell may have gaps between its marks, so its centre is a mean and needn't be a level. Weight in a distant band can pull a mark far out, and the centre too.", "Densities of states are of both spins, and are converged to about 5%, except beside narrow peaks and in dips. Those at the Fermi level are averaged over about 0.1 eV, so beside a steep edge they take in its tail.", "The rest of the states lies in shells that aren't named, such as most elements' outer s, or in no orbital, as between the atoms. Most metals' empty p shells aren't projected on, so their neighbours' counts and shares take in part of that weight."], "structure": {"cell": {"a": 12.033, "b": 7.591, "c": 5.459, "beta": 97.4}, "sites": [["Mg", "4i", 0.3763, 0, 0.8208], ["Ag", "2a", 0, 0, 0], ["Ag", "4h", 0, 0.1904, 0.5], ["Ga", "4i", 0.188, 0, 0.4021], ["Ga", "4i", 0.4037, 0, 0.3265], ["Ga", "8j", 0.1698, 0.1858, 0.8589]], "relaxed_in": "r²SCAN", "starting_structure": "a calculated one from the Alexandria database"}, "values": {"filled_shells": {"Ag 4d": {"electrons_per_atom": 9.7, "centre_eV": -5.38, "lower_mark_eV": -6.5, "upper_mark_eV": -4.2}, "Ga 4s": {"electrons_per_atom": 1.3, "centre_eV": -6.18, "lower_mark_eV": -9.7, "upper_mark_eV": -1.5}, "Ga 4p": {"electrons_per_atom": 2.3, "centre_eV": -3.55, "lower_mark_eV": -8.1, "upper_mark_eV": -0.7}}, "states_at_the_fermi_level_per_eV_per_atom": 0.32, "mean_states_per_eV_per_atom_in_ranges_from_the_fermi_level": {"−1.5 to 0 eV": 0.34, "−0.3 to 0 eV": 0.31, "0 to 0.3 eV": 0.33, "0 to 1.5 eV": 0.33}, "shares_at_the_fermi_level_percent": {"Ga 4p": 65, "Ga 4s": 18, "Ag 4d": 5, "the rest": 13}, "states_at_the_fermi_level_per_eV_per_atom_of_its_element": {"Ag 4d": 0.063, "Ga 4s": 0.094, "Ga 4p": 0.34}}, "ground_state": {"method": "r²SCAN", "program": "our DFT code", "energy_above_hull_meV_per_atom": 125, "magnetic_order": "none"}, "notes_on_the_results": {"notes": ["Within 1.5 eV of the Fermi level the density of states, per eV and atom and averaged over about 0.1 eV, is highest (0.39) at −1.15 eV. Within 1.5 eV of the Fermi level it is lowest (0.26) at +0.40 eV."]}, "run_times": {"this_property": ["Our DFT code, r²SCAN single point with density of states (13 atoms, 252 k-points, 1,200-point k-mesh for the density of states): 67 s on 16 vCPUs (Intel Xeon)."]}}